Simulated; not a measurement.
{"formula": "BPO4", "space_group": "I-4", "property": "cell", "units": {"volume": "Å³ per atom", "a": "Å", "c": "Å"}, "notes": ["The measured volume is a single paper's, mostly at room temperature, and other papers' can differ from it by 1 or 2%.", "A calculated cell leaves out zero-point and thermal expansion, unless its method names them.", "The starting structure is a measured one from the Crystallography Open Database, with 6 atoms in the primitive cell.", "A method without structure_from relaxed the crystal itself. Its time sums all of its runs on this crystal, with any search of magnetic orders. A method with structure_from starts from that ground state, whose runs its time leaves out, and so does one with relaxed_again_from, which then relaxes the crystal by its own method. Runs on elements and free atoms, which many crystals share, are mostly left out too. Machines differ, so like runs' times can differ severalfold. K-points are counted before symmetry."], "calculated": {"the local density approximation": [{"method": "LDA", "program": "our DFT code", "values": {"volume": 10.26, "a": 4.312, "c": 6.623}, "vCPU_hours": 0.024, "longest_run": "Our DFT code, LDA relaxation (6 atoms, 144 k-points, 9 steps): 7 s on 4 vCPUs (AMD EPYC)"}], "GGAs": [{"method": "AM05", "program": "VASP 6.6.1", "values": {"volume": 10.86, "a": 4.417, "c": 6.68}}, {"method": "BLYP", "program": "our DFT code", "values": {"volume": 11.33, "a": 4.491, "c": 6.741}, "vCPU_hours": 0.034, "longest_run": "Our DFT code, BLYP relaxation (6 atoms, 144 k-points, 9 steps): 13 s on 4 vCPUs (AMD EPYC)"}, {"method": "PBE", "program": "VASP 6.6.1", "values": {"volume": 10.96, "a": 4.428, "c": 6.705}}, {"method": "PBE", "program": "our DFT code", "values": {"volume": 11.0, "a": 4.435, "c": 6.708}, "vCPU_hours": 0.02, "longest_run": "Our DFT code, PBE single point (6 atoms, 144 k-points, spin-polarised): 5 s on 4 vCPUs (AMD EPYC)"}, {"method": "PBEsol", "program": "our DFT code", "values": {"volume": 10.66, "a": 4.38, "c": 6.667}, "vCPU_hours": 0.026, "longest_run": "Our DFT code, PBEsol relaxation (6 atoms, 144 k-points, 6 steps): 8 s on 4 vCPUs (AMD EPYC)"}, {"method": "PBEsol", "program": "VASP 6.6.1", "values": {"volume": 10.64, "a": 4.376, "c": 6.668}}, {"method": "revPBE", "program": "our DFT code", "values": {"volume": 11.31, "a": 4.486, "c": 6.743}, "vCPU_hours": 0.024, "longest_run": "Our DFT code, revPBE relaxation (6 atoms, 144 k-points, 8 steps): 6 s on 4 vCPUs (AMD EPYC)"}, {"method": "RPBE", "program": "our DFT code", "values": {"volume": 11.37, "a": 4.495, "c": 6.753}, "vCPU_hours": 0.032, "longest_run": "Our DFT code, RPBE relaxation (6 atoms, 144 k-points, 8 steps): 11 s on 4 vCPUs (AMD EPYC)"}], "GGAs with dispersion forces": [{"method": "BEEF-vdW", "program": "VASP 6.6.1", "values": {"volume": 10.81, "a": 4.398, "c": 6.706}}, {"method": "optB86b-vdW", "program": "VASP 6.6.1", "values": {"volume": 10.42, "a": 4.324, "c": 6.691}}, {"method": "optB88-vdW", "program": "VASP 6.6.1", "values": {"volume": 10.47, "a": 4.332, "c": 6.696}}, {"method": "PBE+D3", "program": "our DFT code", "values": {"volume": 10.59, "a": 4.357, "c": 6.691}, "vCPU_hours": 0.024, "longest_run": "Our DFT code, PBE+D3 relaxation (6 atoms, 144 k-points, 7 steps): 9 s on 4 vCPUs (AMD EPYC)"}, {"method": "rev-vdW-DF2", "program": "VASP 6.6.1", "values": {"volume": 10.49, "a": 4.337, "c": 6.69}}, {"method": "revPBE+D3", "program": "our DFT code", "values": {"volume": 10.47, "a": 4.328, "c": 6.71}, "vCPU_hours": 0.023, "longest_run": "Our DFT code, revPBE+D3 relaxation (6 atoms, 144 k-points, 7 steps): 7 s on 4 vCPUs (AMD EPYC)"}, {"method": "rVV10", "program": "VASP 6.6.1", "values": {"volume": 10.59, "a": 4.351, "c": 6.713}}, {"method": "vdW-DF-cx", "program": "VASP 6.6.1", "values": {"volume": 10.46, "a": 4.333, "c": 6.687}}, {"method": "vdW-DF2", "program": "VASP 6.6.1", "values": {"volume": 10.94, "a": 4.412, "c": 6.745}}, {"method": "vdW-DF3-opt2", "program": "VASP 6.6.1", "values": {"volume": 10.41, "a": 4.324, "c": 6.683}}], "meta-GGAs": [{"method": "LAK", "program": "VASP 6.6.1", "values": {"volume": 10.44, "a": 4.338, "c": 6.658}}, {"method": "MS2", "program": "VASP 6.6.1", "values": {"volume": 10.43, "a": 4.347, "c": 6.625}}, {"method": "revTPSS", "program": "VASP 6.6.1", "values": {"volume": 10.81, "a": 4.407, "c": 6.681}}, {"method": "r²SCAN", "program": "our DFT code", "values": {"volume": 10.51, "a": 4.352, "c": 6.659}, "vCPU_hours": 0.034, "longest_run": "Our DFT code, r²SCAN single point (6 atoms, 144 k-points, spin-polarised): 12 s on 4 vCPUs (Intel Xeon)"}, {"method": "r²SCAN", "program": "VASP 6.6.1", "values": {"volume": 10.49, "a": 4.348, "c": 6.656}}, {"method": "r²SCAN", "program": "ABINIT 10.8.3", "values": {"volume": 10.54, "a": 4.357, "c": 6.661}}, {"method": "r²SCAN+D3", "program": "our DFT code", "values": {"volume": 10.33, "a": 4.317, "c": 6.654}, "vCPU_hours": 0.051, "longest_run": "Our DFT code, r²SCAN+D3 single point (6 atoms, 144 k-points, spin-polarised): 13 s on 4 vCPUs (AMD EPYC)"}, {"method": "r²SCAN+D4", "program": "our DFT code", "values": {"volume": 10.35, "a": 4.32, "c": 6.654}, "vCPU_hours": 0.048, "longest_run": "Our DFT code, r²SCAN+D4 relaxation (6 atoms, 144 k-points, 6 steps): 14 s on 4 vCPUs (AMD EPYC)"}, {"method": "r²SCAN+rVV10", "program": "our DFT code", "values": {"volume": 10.28, "a": 4.305, "c": 6.655}, "vCPU_hours": 0.076, "longest_run": "Our DFT code, r²SCAN+rVV10 single point (6 atoms, 144 k-points, spin-polarised): 22 s on 4 vCPUs (AMD EPYC)"}, {"method": "SCAN", "program": "VASP 6.6.1", "values": {"volume": 10.45, "a": 4.344, "c": 6.644}}], "hybrid functionals": [{"method": "B3LYP", "program": "our DFT code", "values": {"volume": 11.0, "a": 4.442, "c": 6.687}, "vCPU_hours": 0.17, "longest_run": "Our DFT code, B3LYP relaxation (6 atoms, 4×4×4 k-mesh, 6 steps): 21 s on 16 vCPUs (AMD EPYC)"}, {"method": "HSE06", "program": "our DFT code", "values": {"volume": 10.71, "a": 4.393, "c": 6.658}, "vCPU_hours": 0.62, "longest_run": "Our DFT code, HSE06 relaxation (6 atoms, 4×4×4 k-mesh, 6 steps): 2.0 min on 16 vCPUs (AMD EPYC)"}, {"method": "HSE06", "program": "VASP 6.6.1", "values": {"volume": 10.67, "a": 4.388, "c": 6.651}}, {"method": "HSE06+D3", "program": "our DFT code", "values": {"volume": 10.33, "a": 4.321, "c": 6.64}, "vCPU_hours": 0.24, "longest_run": "Our DFT code, HSE06+D3 relaxation (6 atoms, 4×4×4 k-mesh, 6 steps): 23 s on 16 vCPUs (AMD EPYC)"}, {"method": "HSEsol", "program": "our DFT code", "values": {"volume": 10.47, "a": 4.354, "c": 6.629}, "vCPU_hours": 0.19, "longest_run": "Our DFT code, HSEsol relaxation (6 atoms, 4×4×4 k-mesh, 6 steps): 18 s on 16 vCPUs (AMD EPYC)"}, {"method": "PBE0", "program": "our DFT code", "values": {"volume": 10.7, "a": 4.392, "c": 6.658}, "vCPU_hours": 0.21, "longest_run": "Our DFT code, PBE0 relaxation (6 atoms, 4×4×4 k-mesh, 6 steps): 29 s on 16 vCPUs (AMD EPYC)"}, {"method": "r²SCAN0", "program": "our DFT code", "values": {"volume": 10.4, "a": 4.338, "c": 6.632}, "vCPU_hours": 0.23, "longest_run": "Our DFT code, r²SCAN0 relaxation (6 atoms, 4×4×4 k-mesh, 6 steps): 26 s on 16 vCPUs (AMD EPYC)"}, {"method": "r²SCANh", "program": "our DFT code", "values": {"volume": 10.44, "a": 4.342, "c": 6.644}, "vCPU_hours": 0.25, "longest_run": "Our DFT code, r²SCANh relaxation (6 atoms, 4×4×4 k-mesh, 5 steps): 35 s on 16 vCPUs (Intel Xeon)"}]}, "without_a_value": [{"methods": ["r²SCAN-L in VASP"], "why": "Our set-up doesn't run it."}, {"methods": ["OFR2 in VASP"], "why": "Our set-up doesn't run it."}]}